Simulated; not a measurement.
{"title": "Nb dissolved in TiSi", "series": ["Guests in TiSi, between the sites", "Guests in TiSi, on the Si site", "Guests in TiSi, on the Ti site", "Nb in silicides, between the sites", "Nb in silicides, on a metal's site", "Nb in silicides, on a non-metal's site"], "method": "Plane-wave PAW DFT in our DFT code, in a neutral periodic cell of the ideal crystal, of fixed size, at 0 K, with no zero-point energy or spin–orbit coupling. The learned potential PET-MAD-S 1.6 proposed starting structures, and gives none of the values. r²SCAN relaxed them with quicker settings: a 2×2×2 k-mesh, a smearing of 0.2 eV, coarser grids, larger cores for a host's late metals, and plane waves that fade out around 390 eV. r²SCAN's energies are single points at those structures, on a 6×6×5 mesh (interpolated from a coarser one) with that cutoff at 390 eV and a search for lower electronic and magnetic states, and are extrapolated from a smearing of 0.1 eV to none. PBEsol, RPBE and optB86b-vdW gave single points on the coarse mesh, with spin only where r²SCAN has moments and with those structures stretched to each one's own lattice, and take r²SCAN's correction for the mesh.", "definitions": "A solution energy is that of putting one guest atom in the crystal, and is positive where that costs energy. The guest comes from body-centred cubic Nb. A removed host atom goes to a reservoir at either of two limits. Each is where the host meets that pure element (hexagonal close-packed Ti; diamond-cubic Si) or, if that comes first, where the other element's vacancies cost nothing. Each method has its own limits, which are named as in r²SCAN. These are outer bounds, which ignore antisites, the host's other compounds and any that the guest would form. A relaxation volume is by how much the defect would swell the crystal at a fixed shape (which the bulk modulus also assumes), from the cell's pressure. The strain energy is roughly what that swelling would take off the solution energy, and hasn't been taken off. A route's highest saddle includes the making of any vacancy, and so is its activation energy in equilibrium, along its easiest direction. Routes and sites that aren't listed aren't compared, and may be lower.", "known_errors": "These solution energies haven't been checked against measurements. Interstitials' barriers in compounds haven't been checked against measurements. In compounds, activation energies were on average 51% off the measured ones, and 9 of 10 were too high. That misses our mark for the values. In tests, a final mesh 1.6 times as dense moved 9 solution energies by 0.03 eV on average (0.9% of their size, and 0.06 eV at most). Cells of twice the size moved 15 solution energies by 0.05 eV on average (1.4% of their size, and 0.19 eV at most). VASP in our DFT code's place moved 9 solution energies by 0.01 eV on average (0.3% of their size, and 0.03 eV at most).", "doubts": ["Some of these results are doubtful; see the notes after them."], "host": {"name": "TiSi", "structure": "FeB type", "space_group": "Pnma (62)", "r²SCAN lattice constants, Å": [6.507, 3.631, 4.99], "r²SCAN bulk modulus, GPa": 155, "supercell": "96 sites, at least 11.91 Å from their images", "formation energy, eV per atom": {"r²SCAN": -0.81, "PBEsol": -0.85, "RPBE": -0.74, "optB86b-vdW": -0.77}, "r²SCAN mean Bader charges, e": {"Ti": 1.26, "Si": -1.26}, "r²SCAN chemical potentials, in eV from the pure elements'": {"Ti-rich": {"Ti": 0.0, "Si": -1.61}, "Si-rich": {"Ti": -1.61, "Si": 0.0}}}, "sites": {"on the Ti site": {"solution energy, eV": {"against pure Ti": {"r²SCAN": 0.25, "PBEsol": 0.29, "RPBE": 0.25, "optB86b-vdW": 0.32}, "Ti-rich": {"r²SCAN": 0.25, "PBEsol": 0.29, "RPBE": 0.25, "optB86b-vdW": 0.32}, "Si-rich": {"r²SCAN": -1.36, "PBEsol": -1.42, "RPBE": -1.23, "optB86b-vdW": -1.22}}, "agreement": "r²SCAN, PBEsol, RPBE and optB86b-vdW put its value against pure Ti from 0.25 to 0.32 eV, a spread of 28% of r²SCAN's value.", "in r²SCAN": {"guest's nearest atoms' distances, Å": {"Si": [2.58, 2.6, 2.6, 2.6, 2.6, 2.73, 2.77], "Ti": [3.18, 3.18, 3.23, 3.23, 3.24, 3.24]}, "guest's Bader charge, e": 0.86, "guest's Bader volume, Å³": 15.2, "guest's moment, μB": 0.0, "relaxation volume, Å³": 1.1, "those distances in the perfect crystal, Å": {"Si": [2.56, 2.57, 2.57, 2.57, 2.57, 2.72, 2.76], "Ti": [3.19, 3.19, 3.23, 3.23, 3.23, 3.23]}, "guest's distance from the site, Å": 0.0, "largest move of a host atom, Å": 0.03, "strain energy of the fixed cell, eV": 0.0, "atoms around the guest (x y z from it, Å)": "Si -0.86 0.00 -2.43; Si 1.85 -1.83 0.09; Si 1.85 1.83 0.09; Si -1.45 1.83 1.15; Si -1.45 -1.83 1.15; Si -0.86 0.00 2.59; Si 2.41 0.00 -1.36; Ti -2.28 1.82 -1.27; Ti -2.28 -1.82 -1.27; Ti 0.97 -1.82 -2.49; Ti 0.97 1.82 -2.49; Ti 0.97 -1.82 2.50; Ti 0.97 1.82 2.50; Ti -3.25 0.00 1.22; Ti 3.25 0.00 1.22"}}, "on the Si site": {"solution energy, eV": {"against pure Si": {"r²SCAN": 3.36, "PBEsol": 3.4, "RPBE": 3.11, "optB86b-vdW": 3.21}, "Ti-rich": {"r²SCAN": 1.75, "PBEsol": 1.69, "RPBE": 1.63, "optB86b-vdW": 1.66}, "Si-rich": {"r²SCAN": 3.36, "PBEsol": 3.4, "RPBE": 3.11, "optB86b-vdW": 3.21}}, "agreement": "r²SCAN, PBEsol, RPBE and optB86b-vdW put its value against pure Si from 3.11 to 3.40 eV, a spread of 9% of r²SCAN's value.", "in r²SCAN": {"guest's nearest atoms' distances, Å": {"Ti": [2.53, 2.61, 2.61, 2.71, 2.71, 2.81, 3.1], "Si": [2.58, 2.58, 2.89]}, "guest's Bader charge, e": -0.25, "guest's Bader volume, Å³": 19.0, "guest's moment, μB": 0.0, "relaxation volume, Å³": 9.6, "those distances in the perfect crystal, Å": {"Si": [2.39, 2.39], "Ti": [2.56, 2.57, 2.57, 2.57, 2.57, 2.72, 2.76]}, "guest's distance from the site, Å": 0.36, "largest move of a host atom, Å": 0.26, "strain energy of the fixed cell, eV": 0.03, "atoms around the guest (x y z from it, Å)": "Ti 0.59 0.00 -2.46; Si -0.86 1.83 1.60; Si -0.86 -1.83 1.60; Ti 1.58 2.05 0.32; Ti 1.58 -2.05 0.32; Ti -1.73 1.85 -0.95; Ti -1.73 -1.85 -0.95; Ti 0.51 0.00 2.76; Si 2.77 0.00 -0.83; Ti -2.69 0.00 1.54"}}, "added, as an interstitial": {"solution energy, eV": {"r²SCAN": 5.31, "PBEsol": 5.13, "RPBE": 4.97, "optB86b-vdW": 5.09}, "agreement": "r²SCAN, PBEsol, RPBE and optB86b-vdW put it from 4.97 to 5.31 eV, a spread of 6% of r²SCAN's value.", "in r²SCAN": {"form": "The guest is on a site of Ti, 0.11 Å from its centre. An atom of Ti (3.2 Å from the guest) stands on a site of Si. An atom of Si (3.1 Å from the guest) lies off the sites, 2.27 Å from an atom of Ti.", "guest's nearest atoms' distances, Å": {"Si": [2.58, 2.6, 2.6, 2.62, 2.62, 2.8, 3.07], "Ti": [3.2, 3.24, 3.24, 3.26, 3.26]}, "guest's Bader charge, e": 0.91, "guest's Bader volume, Å³": 15.4, "guest's moment, μB": -0.01, "relaxation volume, Å³": 25.6, "atoms around the guest (x y z from it, Å)": "Si 1.04 0.00 -2.36; Si -1.84 -1.83 0.10; Si -1.84 1.84 0.10; Si 1.48 -1.81 1.18; Si 1.48 1.81 1.18; Si 0.92 0.00 2.64; Si -1.19 0.00 -2.83; Ti -2.94 0.00 -1.25; Ti 2.38 1.84 -1.21; Ti 2.38 -1.84 -1.21; Ti -0.90 -1.83 2.54; Ti -0.90 1.83 2.54; Ti -0.84 2.21 -2.42; Ti -0.84 -2.21 -2.42; Ti -3.14 0.00 1.37", "strain energy of the fixed cell, eV": 0.22}}}, "compared": {"Ti-rich": {"lowest of these sites": {"r²SCAN": "Ti site", "PBEsol": "Ti site", "RPBE": "Ti site", "optB86b-vdW": "Ti site"}, "each route's highest saddle over the guest on its lowest site, eV": {"as an interstitial": {"r²SCAN": 6.65, "PBEsol": 6.37, "RPBE": 6.2, "optB86b-vdW": 6.24}, "by Ti vacancies": {"r²SCAN": 7.23, "PBEsol": 7.22, "RPBE": 6.66, "optB86b-vdW": 6.91}}, "lowest of these routes": {"r²SCAN": "as an interstitial", "PBEsol": "as an interstitial", "RPBE": "as an interstitial", "optB86b-vdW": "as an interstitial"}}, "Si-rich": {"lowest of these sites": {"r²SCAN": "Ti site", "PBEsol": "Ti site", "RPBE": "Ti site", "optB86b-vdW": "Ti site"}, "each route's highest saddle over the guest on its lowest site, eV": {"as an interstitial": {"r²SCAN": 8.26, "PBEsol": 8.08, "RPBE": 7.68, "optB86b-vdW": 7.78}, "by Ti vacancies": {"r²SCAN": 5.62, "PBEsol": 5.51, "RPBE": 5.18, "optB86b-vdW": 5.36}}, "lowest of these routes": {"r²SCAN": "by Ti vacancies", "PBEsol": "by Ti vacancies", "RPBE": "by Ti vacancies", "optB86b-vdW": "by Ti vacancies"}}}, "notes_on_the_results": {"doubts": ["The route as an interstitial has doubts, which its own record lists."]}, "run_times": ["r²SCAN relaxation of the perfect supercell, in our DFT code (96 atoms): 67 s on 16 vCPUs (AMD EPYC).", "r²SCAN single points at the full cutoff, on the fine mesh with a search for lower electronic states, and on the coarse mesh, in our DFT code, 8 runs (96 to 97 atoms): 18 to 36 s each on one H100.", "single points in PBEsol, RPBE, optB86b-vdW, in our DFT code, 4 runs (96 to 97 atoms): 13 to 60 s each on one H100.", "relaxations of a reference crystal or molecule in each functional, in our DFT code, 8 runs (1 to 8 atoms): 5 to 53 s each on 8 vCPUs (AMD EPYC).", "a search for single sites' forms with the learned potential PET-MAD-S 1.6, which only proposes structures, 2 runs (96 atoms): 86 to 106 s each on 4 vCPUs (AMD EPYC).", "r²SCAN relaxations of one site, in our DFT code, 2 runs (96 atoms): 176 to 291 s each on 8 vCPUs (AMD EPYC 9755, Intel Xeon 6975P-C).", "a search for forms and paths with the learned potential PET-MAD-S 1.6, which only proposes structures, 2 runs (97 atoms): 2,564 to 2,807 s each on 8 vCPUs (AMD EPYC).", "a stretch of the search for the lowest path, which is many r²SCAN relaxations and elastic bands, in our DFT code, 2 runs (97 atoms): 1,948 to 2,102 s each on one H100."]}